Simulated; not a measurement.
{"formula": "C10H16Cl3N5Os", "space_group": "C2/c", "property": "effective masses", "method": {"name": "r²SCAN+rVV10 without spin–orbit coupling or phonons, as the bare bands' conductivity masses, averaged over each edge's carriers at 300 K", "program": "The DFT code and BoltzTraP2 26.3.1"}, "notes": ["A carrier's mass is the harmonic mean over directions.", "The distance to the next band is the least at one k-point, among the states within 0.1 eV of the edge.", "A density-of-states mass gives the effective density of states at 300 K, and can lie under the conductivity mass where a band isn't parabolic.", "Spin–orbit coupling on its heavy atoms can change the masses markedly.", "Values are capped at 50 mₑ. A heavier mass is only rough, and the interpolation's noise can make it far too light.", "Coordinates of k are in the reciprocal axes of the conventional cell.", "The remaining notes are on the crystal's structure and ground state.", "In a crystal of molecules, the gap in r²SCAN+rVV10 was typically 35 to 45% narrower than by G₀W₀ in our tests."], "structure": {"cell": {"a": 10.058, "b": 14.568, "c": 10.033, "beta": 91.77}, "sites": [["Os", "4e", 0, 0.158, 0.25], ["C", "8f", 0.118, 0.3447, 0.5489], ["C", "8f", 0.1372, 0.4798, 0.3799], ["C", "8f", 0.1848, 0.2322, 0.7382], ["C", "8f", 0.1827, 0.4165, 0.4874], ["C", "8f", 0.2066, 0.3096, 0.6461], ["N", "4e", 0, 0.2704, 0.25], ["N", "8f", 0.1792, 0.1423, 0.3569], ["N", "8f", 0.1953, 0.0789, 0.4549], ["H", "8f", 0.0194, 0.3192, 0.5251], ["H", "8f", 0.0339, 0.4648, 0.353], ["H", "8f", 0.1048, 0.1887, 0.699], ["H", "8f", 0.1228, 0.0319, 0.4702], ["H", "8f", 0.1454, 0.4487, 0.9114], ["H", "8f", 0.1585, 0.2567, 0.8368], ["H", "8f", 0.1979, 0.4726, 0.2918], ["H", "8f", 0.2259, 0.3096, 0.2476], ["Cl", "4e", 0, 0.9841, 0.25], ["Cl", "8f", 0.1089, 0.1407, 0.0458]], "relaxed_in": "r²SCAN+rVV10", "starting_structure": "a measured one from the Crystallography Open Database"}, "values": {"electron_mass_mₑ": 34, "electron_masses_by_direction_mₑ": {"at 21° from [10−1]": 18, "at 21° from [101]": 31, "along b": "over 50"}, "electron_density_of_states_mass_mₑ": 16, "effective_density_of_conduction_states_at_300_K_per_cm3": 1.5e+21, "conduction_bottom_at": "zone-boundary point k = (0, 1, 0)", "distance_to_the_next_conduction_band_eV": 0.0, "hole_mass_mₑ": 24, "hole_masses_by_direction_mₑ": {"at 14° from a": 14, "at 14° from the normal to the ab plane": 29, "along b": "over 50"}, "hole_density_of_states_mass_mₑ": 14, "effective_density_of_valence_states_at_300_K_per_cm3": 1.3e+21, "valence_top_at": "near k = (0.42, 0.17, 0.25)", "distance_to_the_next_valence_band_eV": 0.0}, "ground_state": {"method": "r²SCAN+rVV10", "program": "dft", "energy_above_hull_meV_per_atom": 255, "magnetic_order": "none"}, "notes_on_the_results": {"notes": ["Electrons, whose edge lies at the zone-boundary point k = (0, 1, 0): 18.5 mₑ at 21° from [10−1], 31.0 at 21° from [101] and 300 along b, with a harmonic mean of 33.5. Their density-of-states mass, with all bands and valleys, is 15.6 mₑ. At the edge's own wavevector, the next band lies 0.05 eV higher. Among the states within 0.1 eV of the edge, that vertical distance falls to zero.", "Holes, whose edge lies at a point near k = (0.42, 0.17, 0.25): 14.3 mₑ at 14° from a, 28.9 at 14° from the normal to the ab plane and 55 along b, with a harmonic mean of 24.4. Their density-of-states mass, with all bands and valleys, is 13.7 mₑ. At the edge's own wavevector, the next band lies 0.12 eV lower. Among the states within 0.1 eV of the edge, that vertical distance falls to zero."], "on_the_method": {"known_error": "We have no test on crystals of molecules or on bands as narrow as its electrons' and holes', whose masses depend strongly on the functional, and whose real carriers often hop as small polarons."}}, "run_times": {"this_property": ["r²SCAN+rVV10 single point with band energies, 6 runs (70 atoms, 18 k-points): from 14 s (bands at 2 k-points) to 1.7 min (bands at 320 k-points) on 16 vCPUs (Intel Xeon), summing to 4.7 min.", "BoltzTraP2, band interpolation and Boltzmann transport (70 atoms, 6 bands, 146 irreducible k-points): 3 s on 4 vCPUs (AMD EPYC).", "Together these used 75 vCPU-minutes."]}}